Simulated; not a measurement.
{"formula": "InPS4", "space_group": "I-4", "property": "the band gap as a Kohn–Sham gap plus an explicit derivative discontinuity", "method": {"name": "the GLLB-SC potential, starting from the crystal as relaxed in r²SCAN", "program": "GPAW 26.7.0", "run_in": "GLLB-SC", "in_general": "Kuisma and colleagues' potential (2010) models exact exchange, and jumps when an electron is added. It runs self-consistently on the ground state's structure, in any antiferromagnetic order, without spin–orbit coupling. Against measured gaps (Tran and Blaha's list, 2017), at measured cells, ours err by 0.35 eV without bias for 29 common s–p semiconductors. They average 0.8 eV too high for 19 wide-gap insulators, and 0.9 too low for four copper(I) compounds. GPAW gives the levels and the discontinuity, and our own scripts find the band edges. Any check in JDFTx uses pseudopotentials from an atomic solver of our own, since it can't read GPAW's files."}, "values": {"band_gap_in_GLLB-SC_in_eV": 4.13, "excess_of_the_least_direct_gap_over_the_band_gap_in_GLLB-SC_in_eV": 0.08}, "structure": {"cell": {"a": 5.757, "c": 9.043}, "sites": [["In", "2a", 0, 0, 0], ["P", "2c", 0, 0.5, 0.25], ["S", "8g", 0.1953, 0.2688, 0.3693]], "relaxed_in": "r²SCAN", "starting_structure": "a measured one from the Crystallography Open Database"}, "notes_on_the_results": {"notes": ["Band gap in GLLB-SC, by GPAW, on the structure that r²SCAN gave: 4.13 eV, indirect, from the zone-boundary point k = (0.5, 0.5, 0) to Γ. The least direct gap is 4.21 eV, at the zone-boundary point k = (0.5, 0.5, 0). Here k is in the reciprocal axes of the conventional cell.", "The Kohn–Sham levels lie 2.93 eV apart, and the derivative discontinuity raises the empty ones by 1.20 eV.", "Band gap in r²SCAN itself, by our DFT code in the ground state: 2.87 eV, indirect, from the zone-boundary point k = (0.5, 0.5, 0) to Γ."]}, "run_times": {"this_calculation": ["GPAW, GLLB-SC ground state and band-edge search (6 atoms, 4×4×4 k-mesh): 54 s on 16 vCPUs (AMD EPYC)."]}}